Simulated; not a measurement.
{"conductor": "Rh (fcc)", "boundary": "Σ11 (113)[1-10] symmetric tilt boundary", "disorientation_deg": 50.5, "guest": "Ti", "series": ["The resistance that guests add to the Σ11 (113)[1-10] symmetric tilt boundary of Rh (fcc)", "The resistance that Ti adds to conductors' grain boundaries"], "method": "Landauer transmission at zero bias between two semi-infinite perfect crystals, from plane-wave PAW DFT in our DFT code, in r²SCAN, PBEsol and LAK (the meta-GGA of Lebeda, Aschebrock and Kümmel), all on one structure. The junction's potential comes from a slab of 45 atoms, with about 15 Å or more of each crystal, k-points that span 38 Å or more, a Gaussian smearing of 0.1 eV and no search for lower electronic states. Each crystal's potential comes from a bulk run of its own. The plane waves fade out smoothly around 450 eV in r²SCAN, 360 eV in PBEsol and 570 eV in LAK. The conductance per area, G, is averaged over the electrons' energies at 300 K, with the atoms at rest, and is summed over 1,157 inequivalent k-points in r²SCAN, which the program refined. With G₁ and G₂ the perfect crystals' ballistic conductances, the specific resistance is 1/G − (1/G₁ + 1/G₂)/2, a formula that takes the arriving electrons' directions to be randomised. 1 fΩ m² is 10⁻¹⁵ Ω m². Those sizes and methods are of the cell with 8.35 guests per nm². The clean boundary has the same cutoffs, in its own repeat.", "structure_found_by": "The clean boundary is flat, ordered and at 0 K. 3,020 trials on interatomic potentials, ranked by the learned potential PET-MAD, proposed its forms. r²SCAN relaxed the best in a periodic bicrystal, whose boundaries are about 14 Å apart, and this is the lowest that ended soundly, or the simplest that ties with it. It was then set between two perfect crystals at r²SCAN's lattice, which were held at the offset of that bicrystal's grains, and r²SCAN relaxed the 22 Å between them again, in a slab with about 7 Å or more of each. At 1.19 guests per nm², a learned potential proposed the guest's sites, r²SCAN relaxed 4 of them, and the lowest sound one was taken. Each denser cell starts from that site in a smaller repeat, with no new search, so it needn't be the lowest form at its coverage, and whether it would form wasn't calculated. Every cell was relaxed as a bicrystal with guests at one of its two boundaries, whose grains could part and slide, and then between perfect crystals as the clean one was. The guests are an ordered array, and not a random one. The dilute guest had no moment over 0.1 μB, so no cell has spin.", "tests": "On 15 ordered grain boundaries in 11 conductors, 25 Å of each crystal in the slab changed the resistance by at most 0.5%. Relaxing a region about 10 Å thicker around each of those boundaries changed its resistance by at most 2%. As a second code, SIESTA with TBtrans repeated 200 of our smaller ordered boundaries in PBEsol, on the same structures and by the same formula. Of those, 95 had a guest, and 183 were drawn at random. It gave no result on 2 more. Our DFT code's whole resistance differed from SIESTA's by a median 1.3%, and by at most 20%. In seven null tests, in which the guest was the host's own atom in a shaken supercell, the resistance came within 1.5% of the clean boundary's, and our margin for a real change is twice that. Without the refined run, what the guests add in the main method moved by a median 0.2% of the clean boundary's resistance, and by at most 3%, in 51 cells of 19 cases. A null test at copper's coherent twin was then 3.6% off, so without that run the margin is 7% at a boundary that reflects under a tenth.", "lab_check": "We found no usable measurement of what a known amount of an impurity adds to a boundary's resistance. On elemental metals' clean boundaries this method missed its lab check, as in earlier studies, since real polycrystals resisted up to several times as much.", "the_dilute_site": {"about": "In r²SCAN, PBEsol and RPBE, on r²SCAN's structures, scaled to each method's lattice, at a fixed length and at 0 K. A negative energy favours the boundary over the guest's lowest site in the bulk. In 20 tests, twice the area moved such an energy by about 0.04 eV on average (3 to 6% of the mean size), and by 0.2 eV at most. The lab check above isn't of these energies.", "sort": "in place of Rh", "distance_from_the_boundary's_plane_A": 1.22, "segregation_energy_eV": {"r²SCAN": -0.05, "PBEsol": -0.06, "RPBE": -0.04}}, "by_coverage": [{"guests_per_nm2": 1.19, "guests'_spacing_along_their_rows_and_between_those_A": [8.9, 9.4], "doubts": ["Some of these results are doubtful; see the notes after them."], "results": {"r²SCAN": {"specific_resistance_fOhm_m2": 0.241, "conductance_per_fOhm_m2": 1.506, "perfect_crystal's_ballistic_conductance_per_fOhm_m2": 2.36, "percent_of_channels_reflected": 36.2, "program's_estimate_of_the_k_sum's_error_in_the_conductance_percent": 0.9}, "PBEsol": {"specific_resistance_fOhm_m2": 0.248, "conductance_per_fOhm_m2": 1.484, "perfect_crystal's_ballistic_conductance_per_fOhm_m2": 2.35, "percent_of_channels_reflected": 36.8, "program's_estimate_of_the_k_sum's_error_in_the_conductance_percent": 0.9}, "LAK": {"specific_resistance_fOhm_m2": 0.233, "conductance_per_fOhm_m2": 1.531, "perfect_crystal's_ballistic_conductance_per_fOhm_m2": 2.38, "percent_of_channels_reflected": 35.6, "program's_estimate_of_the_k_sum's_error_in_the_conductance_percent": 0.9}}, "clean_boundary's_specific_resistance_fOhm_m2": {"r²SCAN": 0.194, "PBEsol": 0.201, "LAK": 0.186}, "added_resistance_fOhm_m2": {"r²SCAN": 0.046, "PBEsol": 0.047, "LAK": 0.047}, "added_as_percent_of_the_clean": {"r²SCAN": 24, "PBEsol": 23, "LAK": 25}, "agreement": "All 3 methods with a value have it raise the resistance, by 23% to 25%.", "in_r²SCAN": {"guest's_neighbours_within_1.25_times_its_shortest_bonds_A": {"Rh": [2.46, 2.65, 2.65, 2.65, 2.67, 2.67, 2.68, 2.68, 2.72, 2.72, 2.74]}, "widening_over_the_clean_boundary_A": 0.0, "grains'_slide_from_the_start_A": 0.0, "largest_change_in_a_distance_under_3.5_A_from_the_start_A": 0.01, "guest's_Bader_charge_e": 1.54}, "notes_on_the_results": {"doubts": ["In r²SCAN and PBEsol and LAK this cell or the clean one lacks the second, refined self-consistent run, so their difference is less sure."]}}, {"guests_per_nm2": 2.78, "guests'_spacing_along_their_rows_and_between_those_A": [6.0, 6.0], "doubts": ["Some of these results are doubtful; see the notes after them."], "results": {"r²SCAN": {"specific_resistance_fOhm_m2": 0.309, "conductance_per_fOhm_m2": 1.365, "perfect_crystal's_ballistic_conductance_per_fOhm_m2": 2.36, "percent_of_channels_reflected": 42.2, "program's_estimate_of_the_k_sum's_error_in_the_conductance_percent": 0.8}, "PBEsol": {"specific_resistance_fOhm_m2": 0.318, "conductance_per_fOhm_m2": 1.344, "perfect_crystal's_ballistic_conductance_per_fOhm_m2": 2.34, "percent_of_channels_reflected": 42.7, "program's_estimate_of_the_k_sum's_error_in_the_conductance_percent": 0.8}, "LAK": {"specific_resistance_fOhm_m2": 0.3, "conductance_per_fOhm_m2": 1.39, "perfect_crystal's_ballistic_conductance_per_fOhm_m2": 2.39, "percent_of_channels_reflected": 41.8, "program's_estimate_of_the_k_sum's_error_in_the_conductance_percent": 0.8}}, "clean_boundary's_specific_resistance_fOhm_m2": {"r²SCAN": 0.194, "PBEsol": 0.201, "LAK": 0.186}, "added_resistance_fOhm_m2": {"r²SCAN": 0.115, "PBEsol": 0.116, "LAK": 0.114}, "added_as_percent_of_the_clean": {"r²SCAN": 59, "PBEsol": 58, "LAK": 61}, "agreement": "All 3 methods with a value have it raise the resistance, by 58% to 61%.", "in_r²SCAN": {"guest's_neighbours_within_1.25_times_its_shortest_bonds_A": {"Rh": [2.46, 2.65, 2.65, 2.65, 2.67, 2.67, 2.68, 2.68, 2.73, 2.73, 2.74]}, "widening_over_the_clean_boundary_A": 0.01, "grains'_slide_from_the_start_A": 0.01, "largest_change_in_a_distance_under_3.5_A_from_the_start_A": 0.06, "guest's_Bader_charge_e": 1.54}, "notes_on_the_results": {"doubts": ["In r²SCAN and PBEsol and LAK this cell or the clean one lacks the second, refined self-consistent run, so their difference is less sure."]}}, {"guests_per_nm2": 8.35, "guests'_spacing_along_their_rows_and_between_those_A": [2.7, 4.5], "doubts": ["Some of these results are doubtful; see the notes after them."], "results": {"r²SCAN": {"specific_resistance_fOhm_m2": 0.662, "conductance_per_fOhm_m2": 0.9207, "perfect_crystal's_ballistic_conductance_per_fOhm_m2": 2.36, "percent_of_channels_reflected": 60.9, "program's_estimate_of_the_k_sum's_error_in_the_conductance_percent": 0.8}, "PBEsol": {"specific_resistance_fOhm_m2": 0.653, "conductance_per_fOhm_m2": 0.9262, "perfect_crystal's_ballistic_conductance_per_fOhm_m2": 2.34, "percent_of_channels_reflected": 60.5, "program's_estimate_of_the_k_sum's_error_in_the_conductance_percent": 0.8}, "LAK": {"specific_resistance_fOhm_m2": 0.664, "conductance_per_fOhm_m2": 0.9235, "perfect_crystal's_ballistic_conductance_per_fOhm_m2": 2.38, "percent_of_channels_reflected": 61.3, "program's_estimate_of_the_k_sum's_error_in_the_conductance_percent": 0.8}}, "clean_boundary's_specific_resistance_fOhm_m2": {"r²SCAN": 0.194, "PBEsol": 0.201, "LAK": 0.186}, "added_resistance_fOhm_m2": {"r²SCAN": 0.468, "PBEsol": 0.452, "LAK": 0.477}, "added_as_percent_of_the_clean": {"r²SCAN": 241, "PBEsol": 224, "LAK": 257}, "agreement": "All 3 methods with a value have it raise the resistance, by 224% to 257%.", "in_r²SCAN": {"guest's_neighbours_within_1.25_times_its_shortest_bonds_A": {"Rh": [2.47, 2.64, 2.64, 2.64, 2.65, 2.67, 2.67, 2.68, 2.79], "Ti": [2.69, 2.69]}, "widening_over_the_clean_boundary_A": 0.0, "grains'_slide_from_the_start_A": 0.09, "largest_change_in_a_distance_under_3.5_A_from_the_start_A": 0.06, "guest's_Bader_charge_e": 1.39}, "notes_on_the_results": {"doubts": ["In r²SCAN and PBEsol and LAK this cell or the clean one lacks the second, refined self-consistent run, so their difference is less sure."]}}], "the_boundary": {"about": "In r²SCAN, for the clean boundary in the periodic bicrystal. A bond joins atoms within 3.24 Å. An atom is disturbed if its neighbours lie, as a root mean square, over a tenth of the shortest bond from their places in either grain.", "lattice_constants_A": [3.801, 3.801, 3.801], "energy_J_m2": 0.515, "excess_volume_A3_per_A2": 0.12, "repeat's_area_A2": 12.0, "the_boundary's_plane_is": "a mirror", "disturbed_atoms_per_nm2": 25.0, "net_bonds_missing_per_nm2": 8.3, "shortest_distances_A": {"bicrystal": {"Rh–Rh": 2.53}, "bulk": {"Rh–Rh": 2.69}}}, "structure_at_8.35_guests_per_nm2": {"guest's_place_among_the_atoms_between_counted_from_0": 8, "repeat_in_the_plane_A": [[2.6874, 0.0, 0.0], [1.3437, 4.4566, 0.0]], "lower_crystal": {"fills_the_heights_below_A": 2.921, "vectors_A": [[-2.6874, 0.0, 0.0], [1.3437, -4.4566, 0.0], [1.3437, -2.0257, 1.1459]], "atoms_A": [["Rh", 1.342, -0.006, 6.931]]}, "atoms_between_A": [["Rh", 1.342, 1.614, 3.506], ["Rh", 1.342, 4.044, 4.638], ["Rh", 2.686, 2.02, 5.788], ["Rh", 1.342, -0.008, 6.942], ["Rh", 1.342, 2.419, 8.049], ["Rh", 2.686, 0.416, 9.254], ["Rh", 2.686, 2.862, 10.391], ["Rh", 1.342, 0.817, 11.559], ["Ti", 1.341, 3.268, 12.633], ["Rh", 2.686, 1.315, 13.871], ["Rh", 1.343, 3.371, 15.099], ["Rh", 1.343, 0.908, 16.193], ["Rh", 2.686, 2.913, 17.395], ["Rh", 2.686, 0.497, 18.51], ["Rh", 1.343, 2.52, 19.663], ["Rh", 1.343, 0.09, 20.808], ["Rh", 2.686, 2.12, 21.951], ["Rh", 1.342, 4.143, 23.098], ["Rh", 1.342, 1.709, 24.243]], "upper_crystal": {"fills_the_heights_above_A": 24.822, "vectors_A": [[2.6874, 0.0, 0.0], [-1.3437, 4.4566, 0.0], [-1.3437, 2.0257, 1.1459]], "atoms_A": [["Rh", 1.342, 0.092, 20.811]]}}, "run_times": ["r²SCAN relaxation between two leads, in our DFT code, 2 runs (31 atoms): 23 to 57 s each on 16 vCPUs (AMD EPYC).", "r²SCAN relaxation of a bicrystal and its third vector, in our DFT code (168 atoms): 514 s on 32 vCPUs (Intel Xeon).", "r²SCAN relaxation of a bicrystal and its third vector, in our DFT code (168 atoms): 12 s on one H200.", "r²SCAN relaxation between two leads, in our DFT code, 2 runs (93 to 217 atoms): 115 to 1,349 s each on 32 vCPUs (AMD EPYC, Intel Xeon).", "r²SCAN transmission in our DFT code (315 atoms): 464 s on one H100.", "PBEsol transmission in our DFT code (315 atoms): 392 s on one H100.", "LAK transmission in our DFT code (315 atoms): 692 s on one H100.", "r²SCAN transmission in our DFT code, 2 runs (45 atoms): 220 to 467 s each on 16 vCPUs (AMD EPYC).", "PBEsol transmission in our DFT code, 2 runs (45 atoms): 191 to 434 s each on 16 vCPUs (AMD EPYC).", "LAK transmission in our DFT code, 2 runs (45 atoms): 846 to 866 s each on 16 vCPUs (AMD EPYC, Intel Xeon).", "r²SCAN relaxation of a bicrystal and its third vector, in our DFT code, 4 runs (24 to 72 atoms): 20 to 109 s each on 16 vCPUs (AMD EPYC).", "r²SCAN transmission in our DFT code (135 atoms): 1,031 s on 32 vCPUs (AMD EPYC).", "PBEsol transmission in our DFT code (135 atoms): 2,358 s on 32 vCPUs (Intel Xeon).", "LAK transmission in our DFT code (135 atoms): 3,852 s on 32 vCPUs (Intel Xeon)."]}